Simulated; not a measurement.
{"formula": "La4O4S3", "space_group": "Amm2", "property": "second-order optical susceptibility", "method": {"name": "r²SCAN perturbation theory to third order, for the electrons at low frequency with the ions held", "program": "The DFT code, with our own scripts for the figures over directions", "known_error": "In our tests on 17 crystals with gaps over 1.5 eV in r²SCAN, a main entry was typically 15% from the one measured with infrared light and at worst 3 times it, in NaNO₂, and small entries were far rougher."}, "notes": ["The response has local fields but no excitons, and keeps r²SCAN's own gap, which is about 3.0 eV on its k-mesh, though a mesh can miss the band edges.", "d is half of χ⁽²⁾, in Voigt's notation with x, y and z along a, b and c. Symmetry, and Kleinman's at low frequency, gives the entries that aren't listed, and all change sign in the inverted crystal.", "A powder's d is Kurtz and Perry's root mean square over orientations, which ignores phase matching. The largest d is a size, without its sign.", "Miller's ratio is the powder's d over the cube of the mean linear susceptibility.", "A direction in square brackets is a lattice vector's.", "The remaining notes are on the crystal's structure and ground state.", "The gap in r²SCAN is typically 20 to 30% too narrow, by our tests."], "values": {"powder_d_pm_per_V": 5.05, "largest_d_with_pump_and_harmonic_polarised_alike_pm_per_V": 8.99, "light_polarised_for_that_d": "along [201]", "d_pm_per_V": {"d31": -7.34, "d33": -2.47, "d32": 0.37}, "refractive_indices_for_light_polarised": {"along a": 2.537, "along b": 2.231, "along c": 2.154}, "miller_ratio_pm_per_V": 0.061}, "structure": {"cell": {"a": 8.478, "b": 4.038, "c": 12.91}, "sites": [["La", "2a", 0, 0, 0], ["La", "2b", 0.5, 0, 0.0188], ["La", "4c", 0.2349, 0, 0.6938], ["O", "2a", 0, 0, 0.5921], ["O", "2b", 0.5, 0, 0.6209], ["O", "4c", 0.2435, 0, 0.0922], ["S", "2a", 0, 0, 0.3158], ["S", "4c", 0.3732, 0, 0.3573]], "relaxed_in": "r²SCAN", "starting_structure": "a calculated one, made by putting other elements into a structure from the Materials Project or the Crystallography Open Database and relaxing it with the learned potential PET-OMat"}, "ground_state": {"method": "r²SCAN", "program": "dft", "energy_above_hull_meV_per_atom": 1, "magnetic_order": "none"}, "run_times": {"this_property": ["r²SCAN DFPT Raman tensors and χ⁽²⁾ with their ground state (11 atoms, 108 k-points, 500-point k-mesh for the density and further k-points of its own for the field's response): 4.2 min on 16 vCPUs (AMD EPYC)."]}}